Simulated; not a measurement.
{"formula": "Tb2Cr2C3", "space_group": "C2/m", "property": "orbital make-up of the electronic states", "method": {"name": "r²SCAN, with Löwdin's projections of the states", "program": "our DFT code", "known_error": "In our tests on 61 crystals, our DFT code and VASP agreed within 0.05 eV on a centre and 1 point on a share nine times in ten, but another choice of orbitals often changes a share by 10 to 60% of itself, and typically moves a centre by 0.1 eV, or by 0.3 for an early metal's d and 0.7 for a metal's p."}, "notes": ["Our DFT code projects the states on free atoms' orbitals, made orthogonal by Löwdin's method, and our own script averages over energy, so counts and shares are approximate.", "A shell's centre is the mean energy of the middle 80% of its filled states, over all its element's atoms, and its marks are the means around their 10% and 90% points. Its count includes its share of the bonds, so a formally empty shell has one too.", "Energies are from the Fermi level, and states are counted down to −17 eV. A shell may have gaps between its marks, so its centre is a mean and needn't be a level. Weight in a distant band can pull a mark far out, and the centre too.", "Densities of states are of both spins, and are converged to about 5%, except beside narrow peaks and in dips. Those at the Fermi level are averaged over about 0.1 eV, so beside a steep edge they take in its tail.", "The rest of the states lies in shells that aren't named, such as most elements' outer s, or in no orbital, as between the atoms. Most metals' empty p shells aren't projected on, so their neighbours' counts and shares take in part of that weight.", "The d shell of Tb is wide enough to take in part of the neighbours' states, so its weight in the filled states and at the Fermi level can be too high.", "The remaining notes are on the crystal's structure and ground state.", "Tb is calculated as trivalent, with its 4f electrons held in the core, so their moment and levels are left out. Its PAW file is pslibrary's, regenerated with an added f projector that was set by agreement with VASP.", "r²SCAN can give a metal moments that are too large, or that the real one lacks, and can choose the wrong order."], "structure": {"cell": {"a": 10.386, "b": 3.405, "c": 5.572, "beta": 105.56}, "sites": [["Tb", "4i", 0.3951, 0, 0.6824], ["Cr", "4i", 0.1567, 0, 0.8916], ["C", "2a", 0, 0, 0], ["C", "4i", 0.2881, 0, 0.2266]], "relaxed_in": "r²SCAN", "starting_structure": "a calculated one from the Materials Project"}, "values": {"filled_shells": {"Tb 5d": {"electrons_per_atom": 2.0, "centre_eV": null, "lower_mark_eV": null, "upper_mark_eV": -0.5}, "Cr 3d": {"electrons_per_atom": 5.0, "centre_eV": -2.75, "lower_mark_eV": null, "upper_mark_eV": -0.5}, "C 2p": {"electrons_per_atom": 3.2, "centre_eV": -3.57, "lower_mark_eV": -5.0, "upper_mark_eV": -2.0}}, "states_at_the_fermi_level_per_eV_per_atom": 0.43, "mean_states_per_eV_per_atom_in_ranges_from_the_fermi_level": {"−1.5 to 0 eV": 0.57, "−0.3 to 0 eV": 0.46, "0 to 0.3 eV": 0.55, "0 to 1.5 eV": 0.55}, "shares_at_the_fermi_level_percent": {"Cr 3d": 65, "Tb 5d": 23, "C 2p": 8, "the rest": 4}, "states_at_the_fermi_level_per_eV_per_atom_of_its_element": {"Tb 5d": 0.35, "Cr 3d": 0.98, "C 2p": 0.085}}, "ground_state": {"method": "r²SCAN", "program": "our DFT code", "energy_above_hull_meV_per_atom": 0, "magnetic_order_without_4f_moments": "antiferromagnetic"}, "notes_on_the_results": {"notes": ["Part of Tb 5d lies far down, among the s bands, which pull its lower mark down to −9.7 eV, and can pull its centre too, which comes out at −3.23 eV, so neither is given as a value.", "Part of Cr 3d lies far down, among the s bands, which pull its lower mark down to −6.5 eV, so that isn't given as a value.", "Within 1.5 eV of the Fermi level the density of states, per eV and atom and averaged over about 0.1 eV, is highest (0.89) at −1.20 eV. It stays above half of that from −1.43 to −0.48 eV. Within 1.5 eV of the Fermi level it is lowest (0.20) at the lower end of that range."]}, "run_times": {"this_property": ["Our DFT code, r²SCAN single point with density of states (14 atoms, 280 k-points, 1,596-point k-mesh for the density of states, spin-polarised): 96 s on 16 vCPUs (AMD EPYC)."]}}